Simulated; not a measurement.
{"material": "amorphous SiO₂/largely crystalline HfO₂ with an oxide layer of 50% Ca and 50% La", "family": "dipole layers between amorphous silica and largely crystalline hafnia", "design": {"dopant": "Ca", "codopant": "La", "share": 50}, "added_cations_1e14_per_cm2": {"Ca": 3.63, "La": 3.63}, "method": "Learned potentials made this structure. NEP89 quenched the two films, and PET-MAD relaxed them, and then, with every mass set to 25 u, melted the middle of the stack at 5000 K, held it at 3200 K for 4.5 ps, cooled it to 1400 K in 9 ps and then to 100 K, and relaxed it. r²SCAN at 500 eV (PAW, Γ point, dipole correction) then relaxed it for up to 12 steps, towards 0.12 eV/Å. Atoms tagged 0 stayed where the potentials put them, and those tagged 2 moved as one body. The undoped stacks' and crystalline oxides' values were calculated beforehand in the DFT code, with the same PAW files. A threshold shift is the vacuum step of a blank, which is the same stack with a layer of HfO₂, less this stack's.", "check_against_measurements": "This method missed its check: for six elements, differences between mean shifts were 0.32 V off, where 0.25 was allowed and predicting no change gives 0.44. That supports a large change's direction, and not its size. The other quantities are unchecked. No measured shift was compared for Ca.", "limits": "There is no silicon channel, gate metal or fixed charge, and the layer was put at the interface by hand. The potentials have no explicit long-range electrostatics. PET-MAD's energies favour large dipoles more than r²SCAN's do, so it probably exaggerates differences between layers. The slab's free faces can set its gap. The melt's height is fixed by an assumed volume for each oxide, which the added thickness mostly repeats.", "note": "This is one small glass. Its step scatters from glass to glass by 0.6 to 1.2 V, depending on the layer, so only the mean of many is a prediction. A state's shares are as the DFT code divides it among the atoms, and another division would give other shares.", "zero_of_the_shifts": "The blank only adds HfO₂ to HfO₂, which should shift nothing, yet its vacuum step lies 0.26 ± 0.05 V from that of the stack with no layer, for an unknown cause. So the zero of these shifts is unsure by about that much, and those from the blank were mostly more negative than the measured ones.", "threshold_shift_of_all_cells_V": {"mean": -0.722, "standard_error": 0.076, "cells": 127, "mean_from_the_stack_with_no_layer": -0.454}, "r2SCAN": {"vacuum_step_hafnia_less_silica_eV": -0.759, "slab_gap_eV": 4.095, "highest_filled_state_shares": {"O": 0.93, "Si": 0.02, "Hf": 0.03, "Ca": 0.0, "La": 0.02}, "lowest_empty_state_shares": {"O": 0.47, "Si": 0.03, "Hf": 0.06, "Ca": 0.11, "La": 0.34}, "threshold_shift_V": -0.268, "largest_force_left_eV_per_angstrom": 0.882, "dopants": {"Ca": {"effective_coordination_number": 5.2, "oxygen_bond_angstrom": 2.319, "share_of_its_oxygens_on_Si": 0.4, "share_of_its_oxygens_on_Hf": 0.75}, "La": {"effective_coordination_number": 4.6, "oxygen_bond_angstrom": 2.397, "share_of_its_oxygens_on_Si": 0.41, "share_of_its_oxygens_on_Hf": 0.59}}, "Si_O_Si_bridges": 42, "oxygens_on_one_Si": 12, "O_O_bonds": 0}, "structure_from_the_learned_potentials": {"cell_angstrom": [10.5, 10.5, 29.0], "elements": "O Si O Si O O O O O O Si O Si O O O O Si O Si O O O Si O O Si O O O O Si Si Si O O Si O Si O O O O O O O Si Si Si O Si O Si Si O Si O O O O Si O Si Si O O O O O O Si O O Hf O O O O O O O Hf O O Hf O O Hf Hf Hf Hf O O O O O Hf O O O O O Hf O Hf Hf Hf O Hf O Hf Hf O O O Hf O Hf Hf O O O O Hf O O O O O O Hf O O Hf O O Hf O O Hf Hf O O O Ca La O O O O O La Ca O Ca La O Ca O La O O", "tags": "100011000101101101011011100110011111000111001110001001111000010000000100112112122211122211122211212112212121122112112112212212222112221121122211111111111111111111", "positions_angstrom": [[2.674, 5.771, 10.877], [8.499, 0.38, 6.396], [6.005, 5.307, 7.989], [9.253, 5.872, 6.931], [6.913, 1.759, 12.226], [6.796, 3.911, 10.036], [2.183, 1.842, 8.177], [8.112, 10.235, 7.84], [0.698, 2.908, 6.257], [7.378, 7.036, 10.371], [9.8, 2.844, 7.104], [9.15, 5.23, 10.286], [1.028, 2.206, 9.273], [5.594, 0.103, 7.37], [3.921, 1.604, 13.722], [9.162, 0.422, 11.654], [1.512, 9.627, 7.846], [6.14, 8.112, 10.571], [10.091, 1.973, 8.44], [8.907, 6.782, 9.808], [4.242, 4.083, 9.523], [7.318, 10.379, 5.384], [6.976, 0.871, 9.804], [3.833, 3.15, 13.242], [6.368, 8.871, 11.955], [7.854, 5.862, 6.099], [1.434, 7.113, 6.082], [0.28, 6.141, 14.933], [2.61, 8.278, 9.85], [1.994, 0.681, 5.817], [9.397, 4.352, 7.47], [9.82, 7.42, 14.922], [0.081, 1.333, 12.021], [2.925, 4.204, 10.469], [0.921, 0.215, 12.89], [6.13, 9.015, 9.238], [5.011, 2.874, 6.182], [5.503, 6.865, 5.881], [4.252, 7.87, 5.889], [4.839, 7.153, 10.608], [2.902, 8.036, 12.378], [0.913, 1.26, 10.586], [9.069, 6.907, 8.195], [4.816, 9.271, 5.173], [9.781, 7.759, 10.694], [3.159, 3.264, 11.756], [6.838, 3.113, 13.154], [2.5, 8.381, 8.237], [2.096, 2.129, 6.573], [8.59, 2.023, 6.374], [3.298, 7.264, 11.026], [5.71, 4.23, 5.6], [5.738, 3.947, 8.865], [8.188, 4.085, 10.841], [7.826, 4.262, 12.43], [7.92, 1.32, 11.041], [8.824, 2.623, 10.617], [1.685, 7.072, 7.702], [0.053, 6.23, 5.964], [9.991, 10.393, 6.09], [1.025, 9.971, 6.316], [5.364, 3.73, 13.109], [6.66, 10.376, 8.552], [6.28, 5.552, 6.388], [3.852, 8.416, 7.356], [5.303, 1.534, 5.299], [3.381, 3.003, 6.147], [5.571, 2.79, 7.726], [1.128, 8.597, 5.487], [1.528, 3.686, 9.765], [5.718, 0.02, 5.747], [2.946, 6.941, 5.396], [9.929, 2.868, 18.04], [0.184, 10.113, 14.71], [6.475, 9.247, 22.007], [4.676, 2.51, 19.487], [8.113, 7.84, 20.153], [6.472, 4.0, 22.008], [9.901, 5.412, 18.233], [8.225, 3.674, 23.819], [8.225, 8.926, 23.82], [4.723, 5.115, 22.302], [5.15, 5.797, 15.962], [1.171, 0.192, 20.098], [8.389, 9.193, 18.664], [9.974, 9.248, 22.004], [1.231, 1.232, 23.767], [8.223, 10.363, 22.294], [1.057, 4.24, 18.296], [3.012, 1.344, 19.729], [9.962, 1.432, 19.596], [9.977, 1.274, 21.813], [4.725, 1.232, 23.766], [2.971, 4.001, 22.009], [8.182, 2.559, 19.903], [8.274, 0.064, 20.203], [4.725, 10.362, 22.295], [4.721, 0.034, 20.132], [1.222, 3.672, 23.827], [10.135, 8.403, 13.578], [9.554, 1.102, 15.28], [6.474, 6.524, 21.817], [2.973, 7.778, 23.398], [8.234, 5.276, 20.166], [2.973, 2.525, 23.394], [8.261, 4.006, 18.408], [9.974, 2.528, 23.395], [4.756, 5.431, 20.142], [7.016, 6.228, 16.314], [1.219, 8.925, 23.821], [1.224, 5.113, 22.301], [9.85, 6.651, 19.791], [10.226, 8.273, 18.814], [2.976, 1.278, 21.806], [6.568, 10.397, 18.227], [3.2, 6.619, 19.543], [4.72, 3.672, 23.822], [6.509, 6.662, 19.705], [4.573, 9.446, 18.057], [9.977, 3.997, 22.008], [8.217, 1.235, 23.764], [1.267, 5.732, 20.056], [1.23, 6.485, 23.77], [1.223, 10.364, 22.293], [1.328, 4.033, 16.363], [2.978, 6.528, 21.814], [2.972, 9.253, 22.012], [9.973, 6.524, 21.817], [8.226, 6.484, 23.772], [2.921, 5.248, 18.059], [6.427, 1.425, 19.636], [6.472, 1.275, 21.808], [4.725, 8.922, 23.82], [6.475, 7.776, 23.399], [9.554, 0.244, 18.003], [8.222, 7.032, 14.76], [9.974, 7.78, 23.396], [1.945, 9.936, 15.467], [7.27, 7.75, 17.658], [6.472, 2.527, 23.392], [8.226, 5.114, 22.299], [4.724, 6.482, 23.776], [2.902, 8.073, 18.126], [6.63, 5.322, 18.199], [8.215, 7.836, 12.517], [2.72, 5.781, 15.578], [3.04, 4.139, 14.225], [10.415, 2.66, 12.864], [5.025, 9.653, 16.087], [10.022, 8.604, 16.035], [3.15, 0.349, 18.016], [7.4, 1.046, 16.172], [0.903, 8.936, 11.476], [6.789, 2.559, 17.778], [1.207, 9.552, 17.766], [9.961, 3.647, 14.955], [8.229, 4.625, 16.346], [4.876, 4.056, 17.9], [7.372, 2.732, 14.606], [3.837, 9.966, 14.159], [4.979, 7.883, 19.41], [1.494, 2.706, 19.513]]}, "structure_after_r2SCAN": {"cell_angstrom": [10.5, 10.5, 29.0], "elements": "O Si O Si O O O O O O Si O Si O O O O Si O Si O O O Si O O Si O O O O Si Si Si O O Si O Si O O O O O O O Si Si Si O Si O Si Si O Si O O O O Si O Si Si O O O O O O Si O O Hf O O O O O O O Hf O O Hf O O Hf Hf Hf Hf O O O O O Hf O O O O O Hf O Hf Hf Hf O Hf O Hf Hf O O O Hf O Hf Hf O O O O Hf O O O O O O Hf O O Hf O O Hf O O Hf Hf O O O Ca La O O O O O La Ca O Ca La O Ca O La O O", "tags": "100011000101101101011011100110011111000111001110001001111000010000000100112112122211122211122211212112212121122112112112212212222112221121122211111111111111111111", "positions_angstrom": [[2.728, 5.717, 10.813], [8.499, 0.38, 6.396], [6.005, 5.307, 7.989], [9.253, 5.872, 6.931], [6.978, 1.662, 12.363], [6.742, 3.925, 10.077], [2.183, 1.842, 8.177], [8.112, 10.235, 7.84], [0.698, 2.908, 6.257], [7.541, 7.203, 10.45], [9.8, 2.844, 7.104], [9.103, 5.223, 10.326], [1.015, 2.199, 9.251], [5.594, 0.103, 7.37], [3.866, 1.609, 13.55], [9.175, 0.383, 11.664], [1.512, 9.627, 7.846], [6.198, 8.124, 10.59], [10.091, 1.973, 8.44], [9.01, 6.784, 9.83], [4.201, 4.119, 9.386], [7.318, 10.379, 5.384], [6.959, 0.842, 9.846], [3.725, 3.085, 12.909], [6.347, 8.916, 11.98], [7.854, 5.862, 6.099], [1.434, 7.113, 6.082], [0.948, 6.168, 14.771], [2.733, 8.228, 9.826], [1.994, 0.681, 5.817], [9.397, 4.352, 7.47], [10.361, 7.296, 14.63], [0.156, 1.267, 11.969], [2.878, 4.164, 10.309], [1.042, 0.22, 12.835], [6.122, 9.018, 9.248], [5.011, 2.874, 6.182], [5.503, 6.865, 5.881], [4.252, 7.87, 5.889], [4.983, 7.058, 10.574], [3.129, 7.963, 12.321], [0.918, 1.171, 10.495], [9.069, 6.907, 8.195], [4.816, 9.271, 5.173], [9.989, 7.733, 10.644], [3.079, 3.02, 11.413], [6.657, 3.117, 13.14], [2.5, 8.381, 8.237], [2.096, 2.129, 6.573], [8.59, 2.023, 6.374], [3.434, 7.169, 10.967], [5.71, 4.23, 5.6], [5.738, 3.947, 8.865], [8.142, 4.077, 10.894], [7.754, 4.183, 12.475], [7.918, 1.301, 11.078], [8.758, 2.612, 10.609], [1.685, 7.072, 7.702], [0.053, 6.23, 5.964], [9.991, 10.393, 6.09], [1.025, 9.971, 6.316], [5.223, 3.729, 12.687], [6.66, 10.376, 8.552], [6.28, 5.552, 6.388], [3.852, 8.416, 7.356], [5.303, 1.534, 5.299], [3.381, 3.003, 6.147], [5.571, 2.79, 7.726], [1.128, 8.597, 5.487], [1.433, 3.735, 9.64], [5.718, 0.02, 5.747], [2.946, 6.941, 5.396], [11.023, 2.533, 17.581], [0.621, 10.046, 14.762], [7.596, 8.885, 21.47], [5.775, 2.117, 18.994], [9.204, 7.491, 19.446], [7.593, 3.638, 21.471], [10.952, 5.031, 17.709], [9.346, 3.312, 23.282], [9.345, 8.563, 23.282], [5.843, 4.752, 21.764], [5.917, 5.52, 15.501], [2.322, -0.237, 19.591], [9.513, 8.821, 17.919], [11.094, 8.886, 21.466], [2.352, 0.87, 23.229], [9.344, 10.001, 21.756], [2.132, 3.87, 17.944], [4.166, 0.937, 19.213], [11.074, 1.016, 19.03], [11.097, 0.911, 21.275], [5.846, 0.87, 23.229], [4.092, 3.639, 21.472], [9.295, 2.18, 19.403], [9.424, -0.323, 19.566], [5.846, 10.0, 21.757], [5.878, -0.364, 19.598], [2.343, 3.31, 23.289], [10.597, 8.43, 13.435], [9.912, 1.085, 14.93], [7.595, 6.162, 21.28], [4.094, 7.416, 22.861], [9.294, 4.924, 19.631], [4.094, 2.163, 22.856], [9.307, 3.621, 17.914], [11.095, 2.165, 22.857], [5.84, 5.052, 19.629], [7.802, 5.81, 15.844], [2.34, 8.563, 23.283], [2.344, 4.75, 21.764], [10.914, 6.297, 19.243], [11.346, 7.842, 18.184], [4.097, 0.916, 21.269], [7.66, 10.034, 17.618], [4.32, 6.242, 19.071], [5.84, 3.31, 23.285], [7.568, 6.314, 19.157], [5.739, 9.002, 17.528], [11.098, 3.635, 21.47], [9.338, 0.873, 23.226], [2.34, 5.346, 19.56], [2.351, 6.122, 23.233], [2.343, 10.002, 21.756], [2.467, 3.767, 16.033], [4.099, 6.166, 21.277], [4.093, 8.89, 21.474], [11.094, 6.162, 21.279], [9.346, 6.122, 23.235], [4.001, 4.863, 17.642], [7.564, 1.022, 19.105], [7.593, 0.912, 21.27], [5.846, 8.559, 23.282], [7.596, 7.414, 22.861], [10.864, -0.148, 17.403], [8.843, 6.761, 14.305], [11.095, 7.418, 22.858], [2.512, 9.689, 15.141], [7.98, 7.368, 17.169], [7.593, 2.164, 22.854], [9.346, 4.752, 21.762], [5.845, 6.119, 23.239], [4.089, 7.596, 17.456], [7.608, 4.898, 17.707], [8.489, 8.183, 12.442], [3.546, 5.733, 15.334], [2.911, 4.258, 13.666], [10.568, 2.71, 12.596], [5.96, 9.453, 15.488], [10.186, 8.466, 15.81], [4.341, -0.08, 17.506], [7.698, 0.838, 15.48], [1.139, 8.92, 11.472], [7.825, 2.193, 17.361], [2.425, 9.172, 17.436], [11.035, 3.603, 14.675], [9.135, 4.273, 15.826], [5.877, 3.596, 17.343], [6.743, 2.824, 14.711], [4.396, 9.897, 13.786], [5.994, 7.532, 19.038], [2.627, 2.263, 19.005]]}, "run_times": ["melt and quench of 2 cells with the learned potential PET-MAD, 64 runs (162 atoms): 2,109 to 5,651 s each on 4 vCPUs (AMD EPYC, Intel Xeon).", "r²SCAN relaxation, 128 runs (162 atoms): 99 to 1,797 s each on 16 vCPUs (AMD EPYC, Intel Xeon).", "HSE06 single point, 4 runs (162 atoms): 420 to 709 s each on 16 vCPUs (AMD EPYC)."]}